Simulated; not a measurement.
{"material": "Fd-3m TiW(111) [bcc (111)] on Cmcm ZrTe₅(010)", "family": "joints between two conductors", "design": {"substrate": "ZrTe5", "film": "TiW", "fit": 1}, "method": "One abrupt interface between two stoichiometric slabs in vacuum, at 0 K, with the film strained to the substrate. Indices are on the axes of each space group's standard setting. Each crystal was relaxed beforehand in r²SCAN+rVV10 in VASP. The learned potential PET-MAD ranked its faces and endings, and with D3 chose the arrangement, and but for magnetic metals and some other magnets set the film's thinning and inner displacements and each slab's far face, which DFT holds as they are. r²SCAN+rVV10 in our DFT code (PAW, 480 eV, dipole correction) relaxed up to 6 Å on each side of the interface, and the same atoms of each slab alone, for up to three pairs of endings. The values are those of the pair with the highest work of separation less the cost of its two cuts, which is the potential's less what the bare slabs gain in DFT.", "check_against_measurements": {"summary": "The works were compared with published values for 30 pairs. The 6 pairs of solid elements, whose values rest on estimated surface energies, were 0.27 J/m² off (root mean square), but the 24 of a metal on a carbide, nitride or boride, mostly measured as liquid drops and then raised by 28% (the median by which the solid metals' calculated surface energies exceed their liquids' measured surface tensions), were 1.3 J/m² too high on average, and their differences hardly beat predicting none (1.15 against 1.26 J/m²). The work functions of 41 faces, nearly all of elements, were 0.31 eV off, and 0.11 eV too low on average. Works between other compounds, and the distance, are unchecked. About a fifth of the library was added after this comparison: most of its magnets, ordered alloys and semimetals, every crystal of over 24 atoms, and those with Pr, Nd or a noble gas.", "properties": {"work of separation": {"bar": "missed, with an error in a change of 1.18 J/m², against a bar of 0.45 and 1.44 for predicting no change", "least_change_taken_as_resolved": "1.45 J/m²"}, "contact potential": {"bar": "missed, with an error in a change of 0.41 eV, against a bar of 0.30 and 0.82 for predicting no change", "least_change_taken_as_resolved": "0.45 eV"}}}, "warnings": ["Under this face, TiW's ordered cell has planes with unlike shares of Ti and W, where a random alloy's are alike. So its bare levels and the values belong to this ordering and ending, and needn't be the alloy's.", "TiW is a small ordered cell, which stands for a crystal whose mixed atoms are usually disordered.", "Nothing tests how far the two crystals would react in time, or whether this interface could be grown. Other faces, endings or oxygen contents can give very different values."], "caution": "Some of these results are doubtful; see the notes after them.", "substrate": {"formula": "ZrTe5", "space_group": "Cmcm", "lattice_lengths_A": [4.016, 14.85, 13.684], "face": "(010)", "cells_in_the_ending": 1, "outer_planes_before_relaxing": "Te₂, ZrTe at 1.6 Å, Te₂ at 2.1 Å", "on_the_relaxed_bare_face": "each element's outermost atom lies at a depth of 0.0 Å for Te and 1.7 Å for Zr", "bare_work_function_eV": 4.51}, "film": {"formula": "TiW", "space_group": "Fd-3m", "lattice_lengths_A": [6.341, 6.341, 6.341], "face": "(111)", "cells_in_the_ending": 1, "outer_planes_before_relaxing": "Ti, Ti at 0.9 Å, W at 1.8 Å, W at 2.7 Å", "on_the_relaxed_bare_face": "each element's outermost atom lies at a depth of 0.0 Å for Ti and 1.6 Å for W", "note": "The lattice lengths are the unstrained crystal's, and the bare levels the strained film's.", "bare_work_function_eV": 3.46}, "fit": "6 cells of TiW(111) on 2 of ZrTe₅(010), with [1-21] along [100], in 109.9 Å² and 144 atoms; the film is strained by +3.4% and +1.7% in the plane and −2.7% along its normal", "values": {"work_of_separation_J_per_m2": 2.45, "shortest_distance_across_A": 2.69, "contact_potential_eV": -1.05}, "standard_errors": {"contact_potential_eV": 0.12}, "definitions": {"work_of_separation_J_per_m2": "The energy to part the interface into two relaxed slabs, with the film still strained.", "shortest_distance_across_A": "The shortest distance between an atom of the substrate and one of the film.", "contact_potential_eV": "The film's work function less the substrate's, on the bare faces that join.", "standard_errors": "Rough allowances for tied endings, a field in a slab, charge in r²SCAN's bands or a semimetal's gap on the k-mesh. They aren't statistical, and leave out the method's own error."}, "search": ["the learned potential PET-MAD, with D3's dispersion, relaxed 30 placings of 3 pairs of endings, and has a work of separation of 2.88 J/m² for this one", "ZrTe₅ ends, before relaxing and in one cell of its face, in Te₂, ZrTe at 1.6 Å, Te₂ at 2.1 Å", "TiW ends, before relaxing and in one cell of its face, in Ti, Ti at 0.9 Å, W at 1.8 Å, W at 2.7 Å", "TiW's indices are on its ordered cell's axes, and its (111) is the (111) face of its parent bcc"], "other_endings": ["in the same DFT with TiW ending in Ti, W at 0.9 Å, W at 1.8 Å, Ti at 2.7 Å, which ranks 0.53 J/m² behind: contact potential −1.16 eV and work of separation 1.88 J/m², with a bare work function of 3.35 eV for TiW and W–Te nearest across (its joined cell's furthest atom, of Te, moved 1.84 Å; less sure, for a rearranged joined cell and the start of a reaction or of mixing)", "in the same DFT with TiW ending in W, W at 0.9 Å, Ti at 1.8 Å, Ti at 2.7 Å, which ranks 0.62 J/m² behind: contact potential −0.02 eV and work of separation 1.92 J/m², with a bare work function of 4.49 eV for TiW and W–Te nearest across (its joined cell's furthest atom, of Te, moved 1.83 Å; less sure, for a rearranged joined cell)"], "bonding": "shortest distance across 2.69 Å (Ti–Te, the film's atom first); contacts within 1.17 times their covalent radii and 0.7 Å of both atoms' shortest: Ti–Te 30.9 per nm² at 2.69–3.25 Å, W–Te 3.6 per nm² at 2.69–2.85 Å, Ti–Zr 0.9 per nm² at 3.41 Å", "structure": {"cell_A": [[8.032, 0.0, 0.0], [0.0, 13.684, 0.0], [0.0, 0.0, 40.32]], "symbols": "Te Te Te Zr Te Te Te Te Zr Te Te Te Te Te Te Zr Te Te Te Te Zr Te Te Te Te Te Te Zr Te Te Te Te Zr Te Te Te Te Te Te Zr Te Te Te Te Zr Te Te Te W W Ti Ti W W Ti Ti W W Ti Ti W W Ti Ti W W Ti Ti W W Ti Ti W W Ti Ti W W Ti Ti W W Ti Ti W W Ti Ti W W Ti Ti W W Ti Ti W W Ti Ti W W Ti Ti W W Ti Ti W W Ti Ti W W Ti Ti W W Ti Ti W W Ti Ti W W Ti Ti W W Ti Ti W W Ti Ti W W Ti Ti W W Ti Ti", "substrate_atoms": 48, "positions_from_the_learned_potential_A": [[2.0, 2.04, 6.97], [2.0, 4.79, 6.96], [4.01, 10.27, 8.37], [8.03, 3.42, 8.66], [2.0, 7.71, 9.06], [2.0, 12.81, 9.06], [4.01, 5.96, 10.23], [4.01, 0.89, 10.24], [2.01, 10.26, 10.6], [2.0, 3.43, 10.89], [4.02, 11.64, 12.29], [4.02, 8.88, 12.29], [0.0, 2.04, 14.34], [0.0, 4.8, 14.34], [1.96, 10.75, 15.13], [2.01, 3.44, 16.1], [1.56, 8.19, 16.42], [7.79, 12.89, 16.13], [1.57, 5.57, 18.24], [1.74, 1.23, 18.04], [3.95, 9.88, 16.93], [7.31, 3.41, 19.45], [2.87, 10.99, 19.4], [4.3, 7.78, 18.87], [6.02, 2.04, 6.97], [6.02, 4.79, 6.96], [8.03, 10.27, 8.37], [4.01, 3.42, 8.66], [6.02, 7.71, 9.06], [6.02, 12.81, 9.06], [8.03, 5.96, 10.23], [8.03, 0.89, 10.24], [6.03, 10.26, 10.6], [6.02, 3.43, 10.89], [8.03, 11.64, 12.29], [8.03, 8.88, 12.29], [4.02, 2.04, 14.34], [4.02, 4.8, 14.34], [6.41, 10.29, 15.58], [6.01, 3.45, 15.94], [5.13, 7.7, 15.3], [3.79, 12.79, 16.21], [6.68, 6.06, 17.1], [5.82, 0.95, 17.35], [0.4, 10.52, 17.72], [4.23, 3.78, 18.48], [6.98, 12.43, 19.54], [7.53, 8.32, 19.46], [1.75, 12.67, 33.35], [3.1, 1.27, 32.66], [4.44, 12.67, 32.01], [1.76, 12.67, 30.94], [3.1, 1.27, 30.08], [4.44, 12.67, 29.19], [1.76, 12.68, 28.31], [3.1, 1.27, 27.41], [4.44, 12.67, 26.52], [1.76, 12.67, 25.63], [3.11, 1.27, 24.75], [4.43, 12.67, 23.84], [1.75, 12.71, 22.94], [3.11, 1.29, 22.08], [4.45, 12.63, 21.18], [1.85, 13.31, 20.23], [1.75, 3.55, 33.35], [3.1, 5.83, 32.66], [4.44, 3.55, 32.01], [1.76, 3.55, 30.94], [3.1, 5.83, 30.08], [4.44, 3.55, 29.19], [1.76, 3.55, 28.31], [3.1, 5.83, 27.41], [4.44, 3.55, 26.52], [1.76, 3.55, 25.63], [3.1, 5.82, 24.73], [4.45, 3.55, 23.84], [1.78, 3.55, 22.9], [3.04, 5.77, 22.13], [4.51, 3.63, 21.2], [2.01, 3.15, 20.11], [5.77, 1.27, 33.35], [7.11, 3.55, 32.66], [0.42, 1.27, 32.01], [5.78, 1.27, 30.94], [7.12, 3.55, 30.08], [0.42, 1.27, 29.19], [5.78, 1.27, 28.31], [7.12, 3.55, 27.41], [0.43, 1.27, 26.52], [5.78, 1.27, 25.63], [7.12, 3.57, 24.78], [0.43, 1.29, 23.85], [5.77, 1.28, 22.93], [7.14, 3.57, 22.14], [0.22, 1.33, 21.17], [5.41, 1.28, 20.17], [1.75, 8.11, 33.35], [3.1, 10.39, 32.66], [4.44, 8.11, 32.01], [1.76, 8.11, 30.94], [3.1, 10.39, 30.08], [4.44, 8.11, 29.19], [1.76, 8.11, 28.31], [3.1, 10.39, 27.41], [4.44, 8.11, 26.52], [1.76, 8.11, 25.63], [3.1, 10.4, 24.79], [4.46, 8.12, 23.95], [1.8, 8.11, 22.93], [3.12, 10.4, 22.13], [4.5, 7.97, 21.5], [2.04, 8.28, 20.26], [5.77, 5.83, 33.35], [7.11, 8.11, 32.66], [0.42, 5.83, 32.01], [5.78, 5.83, 30.94], [7.12, 8.11, 30.08], [0.42, 5.83, 29.19], [5.78, 5.83, 28.31], [7.12, 8.11, 27.41], [0.43, 5.83, 26.52], [5.78, 5.83, 25.63], [7.15, 8.11, 24.77], [0.44, 5.82, 23.77], [5.82, 5.83, 22.89], [7.19, 8.11, 22.13], [0.56, 5.79, 20.91], [5.94, 5.86, 19.96], [5.77, 10.39, 33.35], [7.11, 12.67, 32.66], [0.42, 10.39, 32.01], [5.78, 10.39, 30.94], [7.12, 12.67, 30.08], [0.42, 10.39, 29.19], [5.78, 10.39, 28.31], [7.12, 12.67, 27.41], [0.43, 10.39, 26.52], [5.78, 10.39, 25.63], [7.12, 12.67, 24.81], [0.44, 10.4, 23.8], [5.78, 10.36, 22.94], [7.11, 12.67, 22.2], [0.45, 10.48, 21.08], [5.53, 10.15, 20.21]], "relaxed_positions_A": [[2.0, 2.04, 6.97], [2.0, 4.79, 6.96], [4.01, 10.27, 8.37], [8.03, 3.42, 8.66], [2.0, 7.71, 9.06], [2.0, 12.81, 9.06], [4.01, 5.96, 10.23], [4.01, 0.89, 10.24], [2.01, 10.26, 10.6], [2.0, 3.43, 10.89], [4.02, 11.64, 12.29], [4.02, 8.88, 12.29], [0.0, 2.04, 14.34], [0.0, 4.8, 14.34], [1.91, 10.85, 15.17], [2.02, 3.42, 16.12], [1.54, 8.11, 16.4], [7.78, 12.86, 16.14], [1.6, 5.58, 18.15], [1.78, 1.23, 18.0], [3.9, 9.85, 16.96], [7.39, 3.43, 19.48], [2.9, 11.1, 19.39], [4.26, 7.74, 18.93], [6.02, 2.04, 6.97], [6.02, 4.79, 6.96], [8.03, 10.27, 8.37], [4.01, 3.42, 8.66], [6.02, 7.71, 9.06], [6.02, 12.81, 9.06], [8.03, 5.96, 10.23], [8.03, 0.89, 10.24], [6.03, 10.26, 10.6], [6.02, 3.43, 10.89], [8.03, 11.64, 12.29], [8.03, 8.88, 12.29], [4.02, 2.04, 14.34], [4.02, 4.8, 14.34], [6.4, 10.21, 15.63], [6.01, 3.43, 15.94], [5.09, 7.65, 15.37], [3.85, 12.75, 16.13], [6.67, 6.03, 17.15], [5.81, 0.93, 17.39], [0.44, 10.46, 17.76], [4.27, 3.78, 18.56], [6.97, 12.37, 19.56], [7.57, 8.3, 19.51], [1.76, 12.71, 33.38], [3.1, 1.3, 32.69], [4.44, 12.71, 32.04], [1.76, 12.71, 30.97], [3.1, 1.31, 30.1], [4.44, 12.71, 29.22], [1.77, 12.71, 28.33], [3.11, 1.31, 27.43], [4.45, 12.71, 26.55], [1.77, 12.71, 25.66], [3.1, 1.3, 24.75], [4.41, 12.71, 23.89], [1.73, 12.74, 22.98], [3.1, 1.32, 22.07], [4.47, 12.66, 21.22], [1.8, 13.39, 20.27], [1.76, 3.59, 33.38], [3.1, 5.87, 32.69], [4.44, 3.59, 32.04], [1.76, 3.59, 30.97], [3.1, 5.87, 30.1], [4.44, 3.59, 29.22], [1.77, 3.59, 28.33], [3.11, 5.87, 27.43], [4.45, 3.59, 26.55], [1.77, 3.59, 25.66], [3.1, 5.84, 24.76], [4.42, 3.57, 23.91], [1.76, 3.6, 22.94], [3.03, 5.8, 22.19], [4.49, 3.71, 21.29], [2.07, 3.09, 20.13], [5.77, 1.31, 33.38], [7.11, 3.59, 32.69], [0.42, 1.31, 32.04], [5.78, 1.31, 30.97], [7.12, 3.59, 30.1], [0.42, 1.31, 29.22], [5.78, 1.31, 28.33], [7.12, 3.59, 27.43], [0.43, 1.31, 26.55], [5.78, 1.31, 25.66], [7.11, 3.6, 24.78], [0.44, 1.31, 23.92], [5.78, 1.31, 22.97], [7.12, 3.62, 22.17], [0.23, 1.42, 21.3], [5.28, 1.38, 20.2], [1.76, 8.15, 33.38], [3.1, 10.43, 32.69], [4.44, 8.15, 32.04], [1.76, 8.15, 30.97], [3.1, 10.43, 30.1], [4.44, 8.15, 29.22], [1.77, 8.15, 28.33], [3.11, 10.43, 27.43], [4.45, 8.15, 26.55], [1.77, 8.15, 25.66], [3.1, 10.45, 24.8], [4.42, 8.18, 24.01], [1.79, 8.15, 22.98], [3.12, 10.46, 22.16], [4.51, 7.98, 21.6], [2.09, 8.49, 20.35], [5.77, 5.87, 33.38], [7.11, 8.15, 32.69], [0.42, 5.87, 32.04], [5.78, 5.87, 30.97], [7.12, 8.15, 30.1], [0.42, 5.87, 29.22], [5.78, 5.87, 28.33], [7.12, 8.15, 27.43], [0.43, 5.87, 26.55], [5.78, 5.87, 25.66], [7.12, 8.13, 24.79], [0.43, 5.86, 23.82], [5.82, 5.85, 22.94], [7.21, 8.13, 22.19], [0.61, 5.85, 20.91], [6.01, 5.88, 20.02], [5.77, 10.43, 33.38], [7.11, 12.71, 32.69], [0.42, 10.43, 32.04], [5.78, 10.43, 30.97], [7.12, 12.71, 30.1], [0.42, 10.43, 29.22], [5.78, 10.43, 28.33], [7.12, 12.71, 27.43], [0.43, 10.43, 26.55], [5.78, 10.43, 25.66], [7.11, 12.7, 24.81], [0.44, 10.42, 23.88], [5.78, 10.4, 22.98], [7.11, 12.72, 22.22], [0.46, 10.53, 21.17], [5.47, 10.08, 20.25]], "largest_force_eV_per_A": 0.063}, "notes_on_the_results": {"warnings": ["ZrTe₅ has few states at its Fermi level, which its faces, strain or doping can therefore move, and it's calculated without spin–orbit coupling. On this k-mesh its slab shows a gap of 0.24 eV, within which that level is unsure, and the standard errors allow half of it.", "The joined cell has rearranged, moving an atom of Te in ZrTe₅ by 2.6 Å, and another search could end elsewhere.", "In the joined cell, through much of the slab of ZrTe₅, some distances between neighbours have changed by about 0.6 Å beyond any strain, so it may no longer have the structure that is named."]}, "run_times": ["structure search with the learned potential PET-MAD and D3 (144 atoms): 289 s on 16 vCPUs (AMD EPYC).", "r²SCAN+rVV10 relaxation of a slab in our DFT code, 7 runs (48 to 144 atoms): 51 to 662 s each on 16 vCPUs (AMD EPYC, Intel Xeon).", "r²SCAN+rVV10 single point of a slab in our DFT code, 6 runs (96 to 144 atoms): 58 to 679 s each on 60 vCPUs (AMD EPYC, Intel Xeon).", "r²SCAN+rVV10 single point of a slab in our DFT code (48 atoms): 103 s on 16 vCPUs (AMD EPYC)."]}